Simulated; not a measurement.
{"formula": "Cs4HSeBr", "space_group": "I4mm", "property": "spin–orbit splittings at the band edges", "method": {"name": "r²SCAN with spin–orbit coupling", "program": "dft", "known_error": "In our tests on 11 semiconductors with no atom heavier than tellurium, r²SCAN's split-off energies were typically 5% under the measured ones (in Carrier and Wei, arXiv:cond-mat/0403409), while its gaps are usually too narrow, and its spin splittings have had only one test against measurement (Sakano et al., arXiv:1205.3005)."}, "notes": ["The bands, and so the gap, were made self-consistent with spin–orbit coupling, with no atom moved.", "Coordinates of k are in the reciprocal axes of the conventional cell.", "The remaining notes are on the crystal's structure and ground state.", "The gap in r²SCAN+rVV10 is typically 20 to 30% too narrow, by our tests."], "structure": {"cell": {"a": 5.455, "c": 18.998}, "sites": [["Cs", "2a", 0, 0, 0], ["Cs", "2a", 0, 0, 0.3551], ["Cs", "4b", 0, 0.5, 0.1629], ["H", "2a", 0, 0, 0.201], ["Se", "2a", 0, 0, 0.539], ["Br", "2a", 0, 0, 0.8096]], "relaxed_in": "r²SCAN+rVV10", "starting_structure": "a calculated one from the Alexandria database"}, "values": {"r²SCAN_gap_without_the_coupling_eV": 2.46, "r²SCAN_gap_with_the_coupling_eV": 2.44, "valence_top_at": "zone-boundary point k = (0.5, 0.5, 0.5)", "conduction_bottom_at": "Γ", "valence_spin_splitting_meV": 0, "conduction_spin_splitting_meV": 0, "conduction_spin_splitting_coefficient_α_eV_Å": "under 0.05"}, "ground_state": {"method": "r²SCAN+rVV10", "program": "dft", "energy_above_hull_meV_per_atom": 41, "magnetic_order": "none"}, "notes_on_the_results": {"notes": ["Without the coupling, the valence edge at the zone-boundary point k = (0.5, 0.5, 0.5) has three levels within 247 meV. With it, the second pair of levels there lies 203 meV lower than the first, and the third 318 meV lower. The closest fit to one threefold level has a split-off energy of 144 meV. That doesn't count as a value, since without the coupling another level lies only 168 meV beyond them, and may be among those pairs.", "Without the coupling, the conduction edge isn't a threefold level that lies clear of the other bands, so it gets no split-off energy.", "Spins at the valence edge: the band's two branches lie within 1 meV of each other. The edge is a valley away from the k-points at which time reversal makes them meet, so it has no linear coefficient. Of such points the band comes nearest to the edge at the zone-boundary point k = (0.5, 0.5, 0), 0.7 meV lower, near which its branches part by 2αk, with α of 0.08 eV Å along [1 −1 0] and next to nothing across it.", "Spins at the conduction edge: the band's two branches lie within 1 meV of each other. Near Γ they have no splitting that is linear in k, or one with a coefficient under 0.05 eV Å. The fit gives about 0.022, which is too small to be resolved here."]}, "run_times": {"this_property": ["r²SCAN single point, 2 runs (7 atoms): 8 s (36 k-points) and 10 s (147 k-points) on 4 vCPUs (Intel Xeon).", "r²SCAN single point with band energies, 3 runs (7 atoms, 36 k-points): from 9 s (bands at 10 k-points) to 32 s (bands at 50 k-points) on 4 vCPUs (Intel Xeon), summing to 53 s.", "r²SCAN+SOC single point with band energies (7 atoms, 36 k-points, with a search for the band edges over many further k-points): 18 s on 16 vCPUs (Intel Xeon).", "Together these used 9.5 vCPU-minutes."]}}